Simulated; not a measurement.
{"formula": "LaCuO2", "space_group": "R-3m", "property": "phonon-limited carrier mobility", "of": {"carriers": "electrons"}, "method": {"name": "Iterated Boltzmann equation with all phonons and electron–phonon matrix elements in PBEsol at the structure given, dipoles and quadrupoles included, on bands that our own script fitted to HSE06's, without spin–orbit coupling", "program": "ABINIT 10.8.3, and our DFT code for HSE06's bands", "known_error": "It leaves out defects, dopants, polarons and two-phonon scattering, and in our tests ten mobilities of crystals without oxygen came out 0.7 to 3.2 times those measured, and those of KTaO₃'s and anatase's electrons, which lie in bands of d states, five and eight times."}, "notes": ["The conductivity mass is the harmonic mean over three axes.", "Values without an axis are means over directions.", "The remaining notes are on the crystal's structure and ground state.", "r²SCAN binds monovalent Cu in oxides too weakly against divalent Cu and the metal, by about 0.1 eV for each Cu atom in our test against measurement. So it makes Cu₂O unstable against CuO and Cu, though the real one is stable.", "r²SCAN puts Cu's and Ag's filled d levels too high, so such a compound's gap is typically 0.8 to 1.5 eV too narrow, and can close."], "caution": "Some of these results are doubtful; see the notes after them.", "structure": {"cell": {"a": 3.852, "c": 16.89}, "sites": [["La", "3a", 0, 0, 0], ["Cu", "3b", 0, 0, 0.5], ["O", "6c", 0, 0, 0.3937]], "relaxed_in": "r²SCAN", "starting_structure": "a measured one from the Crystallography Open Database"}, "values": {"drift_mobility_300K_cm2_per_V_s": 33, "drift_mobility_by_axis_300K_cm2_per_V_s": {"a": 37, "c": 25}, "weighted_mobility_300K_cm2_per_V_s": 73, "diffusion_coefficient_300K_cm2_per_s": 0.85, "momentum_relaxation_time_300K_fs": 13, "acoustic_branches_share_of_resistance_to_nearest_5_percent": null, "conductivity_mass_300K_in_electron_masses": 0.71, "conductivity_mass_by_axis_300K_in_electron_masses": {"a": 0.63, "c": 0.94}, "density_of_states_mass_of_all_valleys_300K_in_electron_masses": 1.7, "effective_density_of_states_300K_1e19_per_cm3": 5.6, "modelled_seebeck_coefficient_at_1e18_per_cm3_300K_microvolt_per_K": -510, "modelled_highest_power_factor_300K_microwatt_per_cm_K2": 7.9, "electronic_permittivity": 4.1, "static_permittivity": 12.0, "highest_phonon_energy_meV": 87}, "ground_state": {"method": "r²SCAN", "program": "our DFT code", "energy_above_hull_meV_per_atom": 19, "magnetic_order": "none"}, "notes_on_the_results": {"notes": ["Along at least one direction, the mobility isn't converged.", "The power factor isn't converged with the carriers' mesh of wavevectors.", "The electrons lie in three valleys at the zone-boundary point k = (0.5, 0, 0.5) in the cell's reciprocal vectors.", "The acoustic phonons (the three lowest branches) cause about 10% of the resistance, as found by a run with them alone.", "The permittivities are PBEsol's, with its gap widened by 1.69 eV, as much as HSE06 widens it between PBEsol's edges. 1/ε∞ − 1/ε₀, together with the polar phonons' energy, sets how strongly those of long wavelength scatter. At shorter wavelengths the scattering keeps more of PBEsol's own screening.", "The Seebeck coefficient and the power factor are from a model with these carriers alone, in which the conductivity is a power of the energy, fitted to the Boltzmann equation's solution. The power factor is the highest within the doping that the model covers, at about 6 × 10¹⁹ per cm³. The model leaves out scattering by dopants, screening by their carriers, and phonon drag. In our tests on 19 samples of seven crystals, within the doping that it covers, it gave 0.3 to 1.4 times the measured Seebeck coefficients, and typically 0.8 times. It gave 1.2 to 6 times four measured power factors. Whether a crystal with so wide a gap can be doped that far isn't calculated. With a third as many wavevectors the power factor is 59% higher, so it isn't converged and is probably too high.", "With PBEsol's own bands (conductivity mass 0.88 mₑ) and electronic permittivity (4.9), the mobility would be about 0.8 times as high. With a third as many wavevectors for the carriers, the mobility is 24% higher, so a finer mesh would probably lower it further. That is for the mean. The coarser mesh gives 45 in the basal plane and 32 along c, so the mobility isn't converged along c. That coarser mesh, or one like it, gave the acoustic phonons' share and the values on PBEsol's own bands, which may be far off, so the share isn't among the values."]}, "run_times": {"this_property": ["ABINIT, PBEsol search for band valleys with its ground state (4 atoms): 6.0 min on 32 vCPUs (AMD EPYC).", "ABINIT, PBEsol DFPT electron–phonon coupling with its ground state and iterative Boltzmann mobilities (4 atoms, 4×4×4 q-mesh, k-meshes up to 28×28×28 near the band edge): 68 min on 60 vCPUs (AMD EPYC)."]}}